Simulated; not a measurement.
{"formula": "AgAsSe2", "space_group": "R-3m", "property": "relaxed structure and ground state", "method": {"name": "vdW-DF2", "program": "VASP 6.6.1", "in_general": "The crystal is relaxed with density functional theory in VASP, a plane-wave PAW code, using vdW-DF2, a nonlocal van der Waals functional, with spin. DFT starts from a learned potential's guess (PET-MAD or PET-OMat) where that lies near the starting structure, and from the starting structure too where the guess goes far. A few collinear magnetic orders are tried wherever a moment survives, and the relaxation keeps the starting symmetry unless such an order lowers it. All this is at 0 K, for perfectly ordered crystals, without zero-point energy, spin–orbit coupling or a Hubbard U. VASP gives the energies, forces and stresses, and our own optimiser moves the atoms and the cell, with the stress corrected for the finite cutoff."}, "structure": {"cell": {"a": 4.078, "c": 20.603}, "sites": [["Ag", "3a", 0, 0, 0], ["As", "3b", 0, 0, 0.5], ["Se", "6c", 0, 0, 0.2451]], "relaxed_in": "vdW-DF2", "starting_structure": "a measured one from the Crystallography Open Database", "before_relaxation": {"space_group": "R-3m", "cell": {"a": 3.915, "c": 20.376}, "sites": [["Ag", "3a", 0, 0, 0], ["As", "3b", 0, 0, 0.5], ["Se", "6c", 0, 0, 0.24]]}}, "values": {"volume_Å3_per_atom": 24.73, "density_g_per_cm3": 5.72, "formation_energy_eV_per_atom": -0.062, "band_gap_eV": 0.0, "magnetic_order": "none"}, "measured": ["Measured at an unlisted temperature: a = 3.915 Å and c = 20.376 Å (Izvestiya Vysshikh Uchebnykh Zavedenii, Khimiya i Khimicheskaya Tekhnologiya 28, 7, 1985; COD 1509200). The relaxed volume is 9.7% larger. In the measured cell, the relaxed fractional coordinates put every atom within 0.11 Å of its measured place."], "notes_on_the_results": {"notes": ["Relaxed AgAsSe₂: space group R-3m, 4 atoms in the primitive cell, 24.73 Å³ per atom, 5.72 g/cm³", "Neighbours: Ag has 6 Se at 2.97 Å [AgSe₆ octahedron, angles 87 to 93°]. As has 6 Se at 2.86 Å [AsSe₆ octahedron]. Se has 3 As at 2.86 Å and 3 Ag at 2.97 Å.", "Formation energy: −0.062 eV per atom, from fcc Ag (space group Fm-3m), grey As (space group R-3m) and trigonal Se (space group P3_121).", "Magnetism: no moments. No lower state came from starting with parallel spins.", "Band gap (vdW-DF2): none, as the valence and conduction bands overlap, by at least 0.03 eV. The density of states at the Fermi level, averaged over about 0.1 eV, is 0.03 per eV per atom."]}, "run_times": {"this_calculation": ["VASP, vdW-DF2 single point, 4 runs (4 atoms): from 18 s (64 k-points, spin-polarised, light settings) to 45 s (256 k-points, spin-polarised, light settings) on 16 vCPUs, summing to 2.0 min.", "The learned potential PET-OMat, finite-difference Hessian to precondition DFT's relaxation, 3 runs (4 atoms): 10 to 13 s each on 4 vCPUs (AMD EPYC), summing to 34 s.", "VASP, vdW-DF2 relaxation, 3 runs (4 atoms): from 65 s (108 k-points, 4 steps) to 3.9 min (1,323 k-points, 5 steps) on 16 vCPUs, summing to 6.2 min.", "VASP, vdW-DF2 single point with band energies (4 atoms, 256 k-points, bands at 590 k-points): 84 s on 16 vCPUs (AMD EPYC).", "Together these used 2.6 vCPU-hours."]}}